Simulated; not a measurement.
{"formula": "Y4RhSb", "space_group": "C2/c", "property": "a calculation that gave no result", "of": {"calculation": "the spins' linear response", "settings": {"transition": "Curie", "functional": "r2SCAN"}}, "method": {"name": "the spins' linear response, for the crystal as relaxed in r²SCAN", "program": "dft"}, "notes": ["The remaining notes are on the crystal's structure and ground state.", "r²SCAN can give a metal moments that are too large, or that the real one lacks, and can choose the wrong order."], "structure": {"cell": {"a": 8.974, "b": 13.504, "c": 6.16, "beta": 116.96}, "sites": [["Y", "8f", 0.1139, 0.1765, 0.0773], ["Y", "8f", 0.22, 0.4302, 0.3242], ["Rh", "4e", 0, 0.0018, 0.25], ["Sb", "4e", 0, 0.6246, 0.25]], "relaxed_in": "r²SCAN", "starting_structure": "a calculated one from the Alexandria database"}, "ground_state": {"method": "r²SCAN", "program": "dft", "energy_above_hull_meV_per_atom": 95, "magnetic_order": "ferrimagnetic"}, "notes_on_the_results": {"notes": ["The calculation in r²SCAN gave no ordering temperature. The response couldn't be completed, as happens where a moment dies on the finer mesh or the state is unstable, so there are no values."]}, "run_times": {"this_calculation": ["r²SCAN single point (12 atoms, 54 k-points, spin-polarised, light settings): 54 s on 4 vCPUs (Intel Xeon).", "r²SCAN single point with exchange couplings, stopped by an error (12 atoms, 288 k-points, spin-polarised): 99 s on 16 vCPUs (AMD EPYC).", "Together these used 30 vCPU-minutes."]}}